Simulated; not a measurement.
{"material": "amorphous Ni₅₀B₄₀W₁₀", "nominal_atomic_percent": {"B": 40.0, "Ni": 50.0, "W": 10.0}, "how_its_cells_were_made": "The learned potential PET-MAD-S 1.6 cooled 6 melts of about 100 atoms (starting temperature 2900 to 3700 K) at 81 to 100 K/ps, with its pressure corrected to DFT's, to 45% of their starting temperature, and then to 300 K in a few ps. VASP, in r²SCAN at one k-point, without spin, then relaxed each glass's atoms and volume at 0 K. So fast a quench leaves more disorder than a real glass has, and the composition may really crystallise or unmix.", "cell": "Number 5 of 6. One cell's values scatter about the glass's.", "atoms_in_the_cell": {"B": 40, "Ni": 50, "W": 10}, "structure": {"method": "A learned potential's quench, relaxed in r²SCAN by VASP.", "cubic_cell_side_angstrom": 9.724, "positions_angstrom": {"B": [[3.25, 8.88, 9.33], [4.19, 6.38, 3.44], [0.99, 0.55, 0.77], [6.37, 2.07, 2.24], [3.5, 1.77, 4.58], [6.07, 0.36, 1.95], [7.26, 8.14, 4.25], [1.22, 3.8, 9.61], [2.62, 5.47, 7.87], [7.75, 5.55, 1.16], [8.05, 2.62, 2.22], [5.92, 7.68, 1.12], [6.09, 3.42, 9.19], [9.03, 9.22, 7.65], [1.1, 5.01, 1.31], [9.34, 3.59, 8.75], [7.77, 0.8, 1.44], [7.17, 2.46, 5.51], [8.22, 6.12, 7.55], [3.08, 7.76, 3.0], [1.22, 3.88, 3.7], [8.97, 4.52, 7.27], [4.68, 4.0, 0.33], [8.94, 1.86, 5.27], [5.62, 3.37, 5.95], [6.34, 9.07, 5.36], [0.38, 5.39, 4.11], [7.69, 0.67, 8.17], [3.21, 9.44, 2.53], [3.61, 2.94, 1.47], [3.56, 6.12, 6.52], [9.43, 1.82, 1.21], [2.21, 1.53, 7.46], [9.45, 7.53, 7.59], [1.2, 6.85, 4.9], [4.6, 8.96, 5.7], [6.48, 6.3, 7.81], [8.93, 8.77, 3.89], [0.24, 0.51, 4.47], [1.85, 6.54, 1.03]], "Ni": [[7.66, 7.68, 6.38], [7.49, 8.5, 2.1], [8.41, 4.62, 3.18], [7.6, 4.64, 8.8], [6.11, 2.18, 7.59], [2.16, 5.0, 5.32], [3.74, 2.7, 6.46], [1.66, 2.45, 5.14], [3.61, 8.33, 7.28], [1.53, 9.39, 8.43], [0.75, 1.92, 9.1], [9.65, 5.95, 6.17], [7.79, 2.2, 9.58], [2.73, 7.07, 9.1], [1.59, 3.04, 1.72], [9.15, 4.0, 1.01], [6.67, 3.84, 1.45], [9.01, 9.71, 9.63], [1.92, 8.54, 1.24], [2.82, 0.34, 5.79], [2.04, 1.04, 3.25], [5.89, 5.74, 0.34], [4.55, 4.67, 2.27], [3.16, 3.4, 3.53], [5.34, 6.97, 6.23], [4.0, 6.89, 1.46], [8.72, 6.83, 4.19], [1.76, 7.06, 6.92], [5.32, 1.19, 5.32], [9.64, 2.31, 3.35], [9.38, 3.81, 5.24], [4.6, 5.02, 4.93], [4.54, 9.21, 1.02], [8.45, 2.64, 7.15], [2.85, 1.07, 0.83], [6.17, 3.26, 3.92], [1.3, 8.41, 3.67], [0.17, 8.51, 5.78], [4.47, 1.4, 2.85], [0.49, 0.98, 6.61], [7.87, 0.43, 6.26], [2.9, 4.92, 0.27], [5.19, 2.0, 0.52], [3.21, 7.42, 4.98], [3.16, 2.85, 8.94], [5.99, 9.22, 7.3], [9.57, 0.08, 2.31], [5.23, 7.67, 8.94], [6.6, 9.71, 9.66], [2.11, 5.84, 2.99]], "W": [[1.37, 3.69, 7.31], [7.13, 5.02, 5.79], [4.82, 4.72, 7.73], [9.47, 6.81, 1.74], [4.18, 0.74, 8.22], [0.48, 5.84, 8.9], [7.89, 7.42, 9.38], [6.43, 6.19, 3.1], [7.42, 0.82, 3.75], [5.17, 8.52, 3.47]]}}, "density": {"method": "The volume that VASP's r²SCAN gave after the learned potential's quench.", "known_error": "Against 31 measured amorphous metals it was 3% high on average, and its root-mean-square error in a change was 9%.", "g_per_cm3": 9.4}, "resistivity": {"method": "Calculated by the Kubo–Greenwood formula, in r²SCAN without spin, by our plane-wave PAW DFT code, at 500 eV on a shifted 3×3×3 mesh. The formula's delta function is broadened to a half-width of 0.1 eV at 1/e of its height. The conductivity is averaged over the axes. The structure is VASP's relaxed one, with no thermal motion, so the temperature enters only by the Fermi function. Spin–orbit coupling, localisation beyond the cell, and a real sample's impurities, voids and surfaces are left out.", "known_error": "It narrowly missed our bar on 93 measured amorphous metals with under 40% of Mn, Fe and Co. It was about 10% low on average, and the root-mean-square error of the logarithm was 26% (32% among films), against 53% for one constant. By a split made afterwards, the 71 that are based on transition metals give 21% against 28%, with 83% of clearly different pairs in the right order, where our bar is 85%. All ten that measure over 300 µΩ cm came out at 0.4 to 0.7 of that. Only one of the 93 held nitrogen, and none was a boride or phosphide of an early transition metal.", "at_300_k_microohm_cm": 181.0, "at_other_broadenings_microohm_cm": {"0.05 eV": 194.0, "0.2 eV": 168.0, "0.4 eV": 172.0}, "notes_on_the_results": {"cautions": ["Among the checked alloys that were calculated at 100 to 200 µΩ cm, one constant did as well as this method (22%), so a small difference from another such alloy may not be real."]}}, "density_of_states": {"method": "Our sums over the same levels, in r²SCAN without spin, by our plane-wave PAW DFT code, each broadened by exp(−x²/s²) with s = 0.15 eV, and counting both spins.", "known_error": "It wasn't checked against measurements. A measured Sommerfeld coefficient is larger than the bare one, by the electrons' coupling to vibrations and spins.", "at_the_fermi_level_per_ev_and_atom": 0.46}, "run_times": ["r²SCAN ground state and Kubo–Greenwood sums in our DFT code (100 atoms): 115 s on 16 vCPUs (AMD EPYC)."]}